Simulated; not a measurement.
{"formula": "Ga2O3", "space_group": "Pbcn", "property": "point defect", "of": {"defect": "interstitial H"}, "method": {"name": "HSE06 supercell at one k-point, with the atoms held where r²SCAN left them after a search in PBEsol, and corrected for its size", "program": "VASP 6.6.1, with our DFT code for the band gap and the permittivities, and pydefect 0.10.1 for the correction", "known_error": "Hydrogen's levels were 0.09 eV from measured ones on average in eight semiconductors, though in wide gaps it came out deep where a shallow state is also seen."}, "notes": ["Charges from +1 to −1 were calculated, in a supercell of 80 atoms whose images lie 10.0 Å apart. There, at one mean-value k-point, away from Γ, VASP relaxed 13 defect structures with PBEsol, and then, with r²SCAN, the best at each charge that the defect held. A relaxation stops, often at its first step in the second functional, once it is predicted to gain under 4 meV more in the first or 8 meV in the second, and that gain is counted. One that runs out of steps may have up to 50 meV left. The size correction (after Kumagai and Oba) uses a static permittivity of 13.2 to 19.3 by axis.", "Only its likeliest places were calculated, so a lower one may have been missed. Only the nearest neighbours are listed, so longer bonds may be left out.", "The remaining notes are on the crystal's structure and ground state.", "The gap in r²SCAN is typically 20 to 30% too narrow, by our tests."], "caution": "Some of these results are doubtful; see the notes after them.", "values": {"host_band_gap_eV": 4.3, "stable_charges": [1, 0], "transition_levels": [{"charges": "+1/0", "above_valence_band_eV": 4.28, "below_conduction_band_eV": 0.01, "kind": "shallow donor"}]}, "structure": {"cell": {"a": 7.351, "b": 4.996, "c": 5.11}, "sites": [["Ga", "8d", 0.1138, 0.2473, 0.0286], ["O", "4c", 0, 0.9525, 0.25], ["O", "8d", 0.1538, 0.3925, 0.3971]], "relaxed_in": "r²SCAN", "starting_structure": "a calculated one from the Materials Cloud three-dimensional crystals database, as copied in the data set Massive Atomic Diversity"}, "ground_state": {"method": "r²SCAN", "program": "our DFT code", "energy_above_hull_meV_per_atom": 77, "magnetic_order": "none"}, "notes_on_the_results": {"notes": ["VASP then ran HSE06 on two of the defect's structures and on the perfect cell, with the atoms held. Those are the states that were stable in r²SCAN or might become so, and the hybrid hasn't tested any other charge. The valence-band top is the perfect cell's highest level, moved by r²SCAN's step from its k-point to the true top, and the gap of 4.3 eV is HSE06's by our DFT code.", "As the Fermi level rises through the gap, the defect's charge goes from +1 to 0. (+1/0) is shallow: no deeper state of its electron was found, and a hydrogen-like model with a calculated band mass of 0.24 free-electron masses binds it by roughly 0.013 eV. No negative state was found to be stable in the gap.", "Counting from the valence-band top, the study from r²SCAN's energies, in the same gap, has (+1/0) shallow, about 0.013 eV from the conduction-band bottom by a hydrogen-like model.", "At a charge of +1, it has 1 O at 1.03 Å.", "In HSE06 some of the charge is in a band at a charge of 0, so that state is left out.", "These further numbers aren't settled. A state at a charge of 0 isn't counted, since some of the charge is in a band. If it is counted, then by HSE06's own states, at +1 and 0, (+1/0) lies 0.81 eV inside the conduction band. The energy of so spread an electron depends on the cell. At its one k-point, the perfect crystal's lowest empty level lies 1.10 eV above the conduction-band bottom, and the electron gains up to 0.17 eV by exchange with itself.", "A shallow level's depth isn't the hybrid's own, since the model takes its mass and permittivity from the study in r²SCAN. HSE06 often makes so wide a gap too narrow, by a few tenths of an eV or, in the widest, by over 2 eV, so levels may lie further from one edge or both than is given, and one just inside the true gap may be missed.", "The remaining notes are on the crystal's structure and ground state.", "The crystal lies 77 meV per atom above another structure of this formula, a measured one (COD 2004987) in space group C2/m."]}, "run_times": {"this_property": ["Our DFT code, r²SCAN single point (20 atoms, 75 k-points): 8 s on 4 vCPUs (AMD EPYC).", "Our DFT code, HSE06 single point with band energies (20 atoms, 36 k-points, bands at 4 k-points): 67 s on 16 vCPUs (AMD EPYC).", "Our DFT code, r²SCAN single point with band energies (20 atoms, 96 k-points, bands at 4 k-points): 11 s on 4 vCPUs (AMD EPYC).", "Our DFT code, r²SCAN DFPT Γ-point phonons, permittivity and Born charges with their ground state (20 atoms, 75 k-points, further k-points of its own for the field's response): 37 s on 16 vCPUs (AMD EPYC).", "pydefect, finite-size charge corrections, 14 runs: 2 to 3 s each on 4 vCPUs (AMD EPYC), summing to 35 s.", "Its runs, timed or not, include those on the perfect crystal, and the semilocal search for the defect's structures."]}}